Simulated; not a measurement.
{"formula": "HfZr5N6", "space_group": "C2/m", "property": "surface energy and work function", "of": {"face": "(1 3 1)", "termination": "HfZr5N6, with HfZr5N6 at 2.29 Å beneath it as cut"}, "method": {"name": "r²SCAN on a slab", "program": "dft", "known_error": "In our r²SCAN tests, work functions were 0.2 eV too low on average and up to 0.7 (37 faces of 16 crystals), and five elements' mean surface energies within 21% of measurement; compounds' are untested."}, "notes": ["The surface stress is rough: in our test on one face of a metal, it went from 0.8 to 1.9 N/m with the mesh and the thickness.", "The cut breaks 25.5 Zr–Zr (3.23 to 3.26 Å), 15.9 Zr–N (2.29 to 2.32 Å), 12.7 Hf–Zr (3.23 to 3.24 Å) and 3.2 Hf–N (2.25 Å) bonds per nm², for the two new faces together.", "The slab is bare and stoichiometric. A learned potential (PET-OMat) chose its cut and starting positions, from which r²SCAN relaxed it. A reconstruction may have been missed, and no other thickness was tried.", "The values leave out spin–orbit coupling."], "values": {"surface_energy_J_per_m2": 1.58, "work_function_eV": 2.15, "tensile_surface_stress_averaged_over_directions_N_per_m": 4.1, "outer_atoms_move_out_from_slab_middle_A": {"N": 0.07, "Zr": -0.12, "Hf": -0.12}}, "structure": {"cell": {"a": 5.607, "b": 9.709, "c": 5.603, "beta": 109.46}, "sites": [["Hf", "2a", 0, 0, 0], ["Zr", "2d", 0, 0.5, 0.5], ["Zr", "4g", 0, 0.3328, 0], ["Zr", "4h", 0, 0.1677, 0.5], ["N", "4i", 0.2456, 0, 0.7536], ["N", "8j", 0.2458, 0.1638, 0.246]], "relaxed_in": "r²SCAN", "starting_structure": "a calculated one from the Alexandria database", "slab": {"atoms": 60, "thickness_A": 11.4, "surface_cell": {"a": 7.24, "b": 9.15, "gamma": 108.4}}}, "ground_state": {"method": "r²SCAN", "program": "dft", "energy_above_hull_meV_per_atom": 27, "magnetic_order": "none"}, "run_times": {"this_property": ["The learned potential PET-OMat, first guess at the structure, which DFT may not use (12 atoms): 10 s on 4 vCPUs (AMD EPYC).", "The learned potential PET-OMat, screening and relaxations of candidate slabs, 3 runs (at most 112 atoms): from 21 s (1 face) to 3.3 min (17 faces) on 16 vCPUs, summing to 4.1 min.", "r²SCAN relaxation in a fixed cell, 3 runs (cell with vacuum): from 51 s (36 atoms, 49 k-points, 6 steps) to 71 s (60 atoms, 20 k-points, 8 steps) on 16 vCPUs, summing to 2.9 min.", "r²SCAN single point, 2 runs: 5.4 min (12 atoms, 1,566 k-points) and 13 min (60 atoms, 54 k-points, cell with vacuum) on 4 vCPUs.", "r²SCAN single point, 4 runs: from 38 s (36 atoms, 100 k-points, cell with vacuum) to 58 s (12 atoms, 1,400 k-points) on 16 vCPUs, summing to 3.1 min.", "Together these used 3.9 vCPU-hours.", "These runs were for 3 cuts of its faces together."]}}